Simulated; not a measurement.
{"formula": "NaGdMo2O8", "space_group": "I-4", "property": "magnetocrystalline anisotropy and orbital moments", "method": {"name": "r²SCAN with spin–orbit coupling, in the projected form, by second variation, and then self-consistently", "program": "dft", "known_error": "On insulators of Gd and Eu in our tests, the results that passed our checks missed the measured anisotropy by up to 0.4 meV for each such atom. r²SCAN has no unique form for spins that can tilt. On 60 random magnets with small cells, in the DFT code but with older PAW data and coarser k-meshes, the spin–orbit part in its multicollinear form, which we trust less, differed from the projected form's by a median of 21%, and had the other sign for 6."}, "notes": ["These values belong to the calculated collinear order, which may well not be the real one, and another order would have others.", "A half-filled f shell has next to no orbital moment, so its own anisotropy is small. In our tests on gadolinium and on compounds of it and of europium, the results that passed our checks missed the measured anisotropy by up to 0.4 meV for each such atom in insulators, in r²SCAN, and by up to 1.8 in metals, in PBEsol.", "The anisotropy is for 0 K, and includes the dipolar energy. We haven't tested the orbital moments against measurements.", "The remaining notes are on the crystal's structure and ground state.", "In a wide-gap oxide of Ti, V, Nb, Ta, Mo or W, the gap in r²SCAN is typically 0 to 15% below the measured edge of absorption, by our tests.", "r²SCAN can choose the wrong magnetic order, or give one to a crystal that really has none."], "caution": "Some of these results are doubtful; see the notes after them.", "values": {"anisotropy_constant_MJ_per_m3": 0.073, "anisotropy_energy_meV_per_magnetic_atom": 0.07, "easy_axis": "c", "direction_is_clear_of_the_known_error": false, "spin_magnetisation_T": 0.53, "orbital_moments_μB": {"spins along c": {"Gd": 0.014}, "spins along a": {"Gd": 0.014}}}, "structure": {"cell": {"a": 5.221, "c": 11.332}, "sites": [["Na", "2a", 0, 0, 0], ["Gd", "2c", 0, 0.5, 0.25], ["Mo", "2b", 0, 0, 0.5], ["Mo", "2d", 0, 0.5, 0.75], ["O", "8g", 0.1452, 0.2411, 0.4119], ["O", "8g", 0.1579, 0.7431, 0.832]], "relaxed_in": "r²SCAN", "starting_structure": "a calculated one from the Open Quantum Materials Database"}, "ground_state": {"method": "r²SCAN", "program": "dft", "energy_above_hull_meV_per_atom": 0, "magnetic_order": "ferromagnetic", "kind_of_order_is_decided_in_this_method": false}, "notes_on_the_results": {"notes": ["Spin–orbit coupling is added to the collinear state by second variation, and then self-consistently. In r²SCAN the spin moments within atomic spheres are Gd 6.90 μB. Without spin–orbit coupling, and on a rough k-mesh, the gap is about 3.6 eV. With the coupling, the narrowest in the self-consistent runs is 3.62 eV.", "The easy axis comes out as c. Spins at right angles to it, along a, cost 0.070 meV per magnetic atom more, so K = 0.073 MJ/m³. K is less than semilocal functionals can miss by for half-filled f shells, so which direction is easier isn't settled.", "In meV per magnetic atom, the energy along a less that along c is made of +0.093 from spin–orbit coupling in second variation, −0.001 from making it self-consistent and −0.022 from the dipolar fields between the atoms (without a sample's shape). Half the change in each element's spin–orbit energy is Na +0.000, Gd +0.093, Mo +0.008, O +0.000. That splits what two elements cause together equally between them, and would add up to the first part if second order were exact.", "Orbital moments are means over a site's atoms, projected on orthogonalised (Löwdin) atomic orbitals, in second variation, and positive where parallel to the atom's spin.", "The anisotropy field 2|K|/M would be 0.346 T and the hardness 0.57, but no field, magnetic hardness or energy product is given as a value, since K's sign isn't settled.", "The dipolar part is summed over the spin density of the run without spin–orbit coupling. It leaves out each atom's field on itself, taking an atom to be all the points that lie nearest to it. With touching spheres as the atoms, it would be −0.023 meV per magnetic atom, in place of −0.022.", "In its projected form, r²SCAN sees the spin density only along the direction that is being tested, so a tilt of the spins away from that direction has no exchange field.", "The finest k-mesh has 600 points, with a smearing of 0.05 eV. The directions are compared by their free energies at that smearing. The PAW data and the cutoff, of 594 eV, are the defaults of the DFT code.", "The remaining notes are on the crystal's structure and ground state.", "The magnetic order is undecided, since the lowest states are too close to rank with confidence.", "The gap depends on the order: in r²SCAN and on the same k-points, another state, with opposed spins and no net moment, has a gap that is 0.06 eV wider."]}, "run_times": {"this_property": ["r²SCAN single point (12 atoms, 75 k-points, spin-polarised): 28 s on 8 vCPUs (Intel Xeon).", "NumPy and SciPy, dipolar sum over the spin density: 12 s on 8 vCPUs (Intel Xeon).", "r²SCAN single point with force-theorem magnetic anisotropy, continued from the converged state (12 atoms, 75 k-points, 600-point k-mesh for the non-self-consistent bands, spin-polarised): 4.1 min on 8 vCPUs (Intel Xeon).", "r²SCAN+SOC single point, 2 runs (12 atoms, 600 k-points, non-collinear): 7.5 to 14 min each on 8 vCPUs (Intel Xeon).", "Together these used 3.5 vCPU-hours."]}}